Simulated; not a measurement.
{"formula": "MgScGaO4", "space_group": "Imma", "property": "point defect", "of": {"defect": "Zr on Sc's site"}, "method": {"name": "DD-RSH-CAM supercell at one k-point, with the atoms held where r²SCAN left them after a search in PBEsol, and corrected for its size", "program": "VASP 6.6.1, with our DFT code for the band gap and the permittivities, and pydefect 0.10.1 for the correction", "known_error": "Seventeen donors' levels were 0.19 eV from measured ones on average, but the six deeper than 0.1 eV were 0.4 off and the worst 1.7."}, "notes": ["Charges from +1 to −1 were calculated, in a supercell of 84 atoms whose images lie 10.3 Å apart. There, at one mean-value k-point, away from Γ, VASP relaxed ten defect structures with PBEsol, and then, with r²SCAN, the best at each charge that the defect held. A relaxation stops, often at its first step in the second functional, once it is predicted to gain under 4 meV more in the first or 8 meV in the second, and that gain is counted. One that runs out of steps may have up to 50 meV left. The size correction (after Kumagai and Oba) uses a static permittivity of 11.2 to 12.2 by axis.", "VASP then ran DD-RSH-CAM on three of the defect's structures and on the perfect cell, with the atoms held. Those are the states that were stable in r²SCAN or might become so, with any other spin that lay lowest in PBEsol but that neither of the two could hold, and the hybrid hasn't tested any other charge. The valence-band top is the perfect cell's highest level, moved by r²SCAN's step from its k-point to the true top, and the gap of 6.4 eV is DD-RSH-CAM's by our DFT code. DD-RSH-CAM's share of exact exchange falls from 100% at short range to 27% at long range, which is the inverse of the crystal's electronic permittivity, and is half way between at 0.3 Å.", "Only the nearest neighbours are listed, so longer bonds may be left out.", "In our tests on nine oxides of Zn, Cd or main-group metals, DD-RSH-CAM's gap was always wider than the measured one, by 0.7 eV on average. So this gap may be too wide, and levels may lie nearer one edge or both than is given.", "The remaining notes are on the crystal's structure and ground state.", "The gap in r²SCAN is typically 20 to 30% too narrow, by our tests."], "caution": "Some of these results are doubtful; see the notes after them.", "structure": {"cell": {"a": 5.943, "b": 6.068, "c": 8.454}, "sites": [["Mg", "4c", 0.25, 0.25, 0.25], ["Sc", "4a", 0, 0, 0], ["Ga", "4e", 0, 0.25, 0.6293], ["O", "8h", 0, 0.007, 0.2468], ["O", "8i", 0.2435, 0.25, 0.0031]], "relaxed_in": "r²SCAN", "starting_structure": "a calculated one from the Alexandria database"}, "values": {"host_band_gap_eV": 6.42, "stable_charges": [1, 0], "further_charges_may_be_stable": true, "transition_levels": [{"charges": "+1/0", "above_valence_band_eV": 5.98, "below_conduction_band_eV": 0.45}]}, "ground_state": {"method": "r²SCAN", "program": "our DFT code", "energy_above_hull_meV_per_atom": 36, "magnetic_order": "none"}, "notes_on_the_results": {"notes": ["As the Fermi level rises through the gap, the defect's charge goes from +1 to 0. (+1/0) lies 5.98 eV above the valence-band top and 0.45 eV below the conduction-band bottom. No negative state was found to be stable in the gap (but no starting structure put a second electron into the first one's distortion).", "Counting from the valence-band top, the study from r²SCAN's energies, in HSE06's gap of 4.8 eV, has (+1/0) at 4.33 eV. That puts (+1/0) 0.45 eV below HSE06's conduction-band bottom. That study's energy at a charge of 0 isn't plain r²SCAN's, whose self-interaction tends to spread a carrier. The trapped electron's energy is taken from its orbital, as calculated in the same structure without that carrier.", "At a charge of +1, it has 6 O at 2.09 Å, where Sc had 6 O at 2.09 Å. At a charge of 0, with one unpaired electron and 64% of the atoms' spin on one Zr, it has 6 O at 2.11 to 2.15 Å, where Sc had 6 O at 2.09 Å.", "With self-interaction taken out, the study in r²SCAN traps an electron 0.45 eV from the conduction-band bottom, at a charge of 0. Methods can differ by half an eV or more on such a carrier, even on one structure.", "Where Zr has a partly filled d or f shell, its levels are less sure, since its structures and spins come from semilocal functionals, and a hybrid too can misplace such a shell. At a charge of −1 the extra electrons spread widely from each of the search's usual starting structures that settled in PBEsol, whose conduction band lies too low. So four distorted starting structures were relaxed again at a k-point where that band lies 0.49 eV higher. None gave a settled structure with those electrons localised in the gap. A DX centre isn't ruled out."]}, "run_times": {"this_property": ["Our DFT code, r²SCAN DFPT permittivity and Born charges with their ground state (14 atoms, 4×4×4 k-mesh, further k-points of its own for the field's response): 10 s on 16 vCPUs (AMD EPYC).", "Our DFT code, RPA@r²SCAN dielectric matrix at one q-point with its ground state (14 atoms, 4 k-points, 636 empty bands, 150 eV screening cutoff): 10 s on 16 vCPUs (Intel Xeon).", "Our DFT code, DD-RSH-CAM single point (14 atoms, 45 k-points): 23 s on 16 vCPUs (Intel Xeon).", "Our DFT code, DD-RSH-CAM's screened stand-in single point with band energies (14 atoms, 45 k-points, bands at 2 k-points): 34 s on 16 vCPUs (Intel Xeon).", "Our DFT code, r²SCAN single point (14 atoms, 4×4×4 k-mesh): 8 s on 4 vCPUs (Intel Xeon).", "Our DFT code, HSE06 single point with band energies (14 atoms, 45 k-points, bands at 2 k-points): 18 s on 16 vCPUs (AMD EPYC).", "Our DFT code, r²SCAN single point with band energies (14 atoms, 5×5×5 k-mesh, bands at 4 k-points): 10 s on 4 vCPUs (Intel Xeon).", "Our DFT code, r²SCAN DFPT Γ-point phonons, permittivity and Born charges with their ground state (14 atoms, 4×4×4 k-mesh, further k-points of its own for the field's response): 21 s on 16 vCPUs (AMD EPYC).", "pydefect, finite-size charge corrections, 17 runs: 1 to 2 s each on 4 vCPUs (AMD EPYC), summing to 30 s.", "Its runs, timed or not, include those on the perfect crystal, and the semilocal search for the defect's structures."]}}